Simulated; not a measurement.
{"material": "amorphous Al₇₄Sr₂₆ oxide", "nominal_atomic_percent": {"Al": 31.22, "O": 57.81, "Sr": 10.97}, "how_its_cells_were_made": "The learned potential PET-MAD-S 1.6 cooled 6 melts of about 100 atoms (starting temperature 3400 to 4000 K) at 75 to 89 K/ps, with its pressure corrected to DFT's, to 45% of their starting temperature, and then to 300 K in a few ps. VASP, in r²SCAN+rVV10 without spin, then relaxed each glass's atoms and volume at 0 K. Springs kept the hot anions from pairing. So fast a quench leaves more disorder than a real glass has, and the composition may really crystallise or unmix.", "cell": "Number 6 of 6. One cell's values scatter about the glass's.", "atoms_in_the_cell": {"Al": 30, "O": 56, "Sr": 11}, "structure": {"method": "A learned potential's quench, last relaxed in r²SCAN+rVV10 by our DFT code.", "cubic_cell_side_angstrom": 10.788, "positions_angstrom": {"Al": [[0.32, 8.06, 3.49], [9.87, 2.67, 5.29], [3.52, 6.39, 9.75], [2.38, 5.28, 7.96], [8.91, 9.84, 0.63], [3.69, 10.74, 9.06], [1.21, 6.14, 0.65], [10.75, 0.38, 2.95], [4.16, 3.91, 5.18], [8.05, 9.44, 3.39], [5.81, 6.0, 0.3], [2.53, 2.28, 7.2], [8.14, 2.62, 7.88], [5.74, 9.55, 0.67], [3.95, 7.59, 1.73], [7.15, 7.18, 2.28], [9.38, 7.38, 10.75], [1.22, 5.17, 5.53], [8.34, 8.16, 7.87], [7.19, 3.92, 1.02], [2.59, 8.82, 7.88], [3.35, 4.99, 2.3], [4.46, 2.38, 2.32], [7.76, 0.16, 9.32], [0.43, 7.49, 6.36], [5.0, 10.11, 3.21], [9.51, 2.41, 0.03], [7.47, 4.47, 5.42], [8.25, 7.49, 5.23], [1.55, 2.78, 1.12]], "O": [[0.19, 3.97, 4.87], [8.86, 3.07, 9.38], [4.64, 9.43, 4.73], [4.0, 9.85, 7.54], [7.3, 9.79, 10.58], [9.54, 7.88, 6.6], [9.44, 1.97, 6.87], [2.15, 9.83, 9.31], [7.04, 7.9, 3.85], [7.05, 7.75, 6.65], [7.1, 5.51, 1.83], [4.29, 5.26, 0.83], [3.63, 6.55, 3.08], [0.72, 7.3, 2.01], [0.83, 5.98, 7.1], [0.9, 1.27, 1.83], [8.72, 3.15, 1.42], [9.44, 8.41, 4.08], [8.31, 3.22, 4.56], [6.54, 10.02, 2.3], [9.2, 10.47, 2.27], [0.75, 6.82, 4.73], [1.66, 4.6, 1.72], [5.2, 7.0, 9.79], [7.73, 4.13, 7.13], [8.35, 9.9, 8.03], [4.81, 10.58, 10.36], [3.03, 7.15, 8.09], [3.26, 2.46, 1.06], [1.61, 3.7, 7.62], [6.62, 4.61, 10.3], [7.77, 10.48, 4.76], [2.97, 5.15, 5.69], [6.01, 2.75, 1.56], [1.79, 5.62, 9.76], [10.24, 5.9, 0.3], [1.36, 1.06, 6.69], [5.71, 4.74, 5.39], [9.13, 0.68, 10.45], [3.17, 1.58, 8.73], [3.99, 4.88, 8.65], [8.41, 5.82, 4.83], [0.41, 2.82, 10.58], [5.73, 7.63, 1.3], [4.65, 1.01, 3.35], [2.77, 7.33, 0.43], [10.22, 1.3, 4.28], [4.05, 9.35, 1.89], [8.54, 7.07, 9.22], [1.36, 8.92, 6.62], [10.2, 8.95, 10.63], [6.93, 1.4, 8.4], [0.92, 9.75, 3.46], [3.94, 3.73, 3.39], [8.43, 7.99, 1.4], [3.79, 2.41, 5.98]], "Sr": [[10.33, 4.84, 8.88], [9.82, 5.0, 2.9], [4.73, 2.95, 9.95], [1.67, 9.51, 0.86], [6.15, 10.35, 6.51], [6.22, 5.73, 8.07], [2.7, 0.09, 5.05], [9.96, 10.46, 6.05], [7.55, 1.54, 3.12], [4.63, 7.12, 5.24], [0.54, 0.96, 8.88]]}}, "density": {"method": "The volume that VASP's r²SCAN+rVV10 gave after the learned potential's quench.", "known_error": "It was 4% from the measured density (root mean square) in 45 oxide glasses and dense films.", "g_per_cm3": 3.53}, "thermal_conductivity": {"method": "Calculated by the harmonic theory of Allen and Feldman, in r²SCAN+rVV10 without spin, by our plane-wave PAW DFT code. That relaxed the cell's atoms again at its volume, to 0.003 eV/Å, and found its force constants by perturbation theory, at 500 eV and Γ. They were interpolated to 4×4×4 wavevectors, with the long-ranged forces of the Born charges. A mode's diffusivity sums its couplings to the others by the heat flux, and we gave that sum's delta function a Gaussian's standard deviation of 1.3 meV, which is four spacings of the lower half of the modes. The modes have Bose–Einstein statistics, and the structure is frozen at every temperature. Anharmonicity, the long free paths of sound waves, any electrons' heat and a film's interfaces are left out.", "known_error": "It usually reads low, and it failed its check on films. For about 55 bulk oxide glasses at room temperature, it gave a median 0.8 of the measured value, and 0.65 to 1.1 for eight in ten. About a quarter of those were measured as diffusivities, which we multiplied by our own heat capacities. For 19 oxide and nitride films the median was 0.8 too, but that range was 0.5 to 1.6, and it predicted the changes between one laboratory's films no better than assuming none. In–Zn and In–Ga–Zn oxides read 0.45 to 0.75, and no oxide of Hf or Zr could be checked. Other temperatures are nearly unchecked, and the cold values can be much lower still, as Si₃N₄'s was at 100 K.", "at_300_k_w_per_m_k": 0.982, "along_x_y_and_z_at_300_k_w_per_m_k": [0.925, 1.07, 0.953], "by_temperature_w_per_m_k": {"100 K": 0.449, "150 K": 0.65, "200 K": 0.797, "250 K": 0.904, "300 K": 0.982, "400 K": 1.08, "500 K": 1.14, "600 K": 1.18}}, "dielectric_response": {"method": "Perturbation theory in r²SCAN+rVV10 by our DFT code, on a shifted 2×2×2 mesh, with the ions' part from the harmonic modes at Γ. One soft mode can dominate that part in a cell.", "known_error": "These weren't themselves checked against measurements. In 356 oxide cells both constants were a median 2% above those of a method in VASP, whose static constant erred by about 25% against measured oxides. That one was 1.6 to 1.8 times too high for five of nine films with much La or Zr, and only 0.4 to 0.6 of the four highest measured constants, those of Nb₂O₅, SrTa₂O₆, LaLuO₃ and a bismuth borate.", "electronic_dielectric_constant": 2.83, "static_dielectric_constant": 14.2, "mean_born_charges_e": {"Al": 2.6, "O": -1.87, "Sr": 2.44}}, "run_times": ["r²SCAN+rVV10 relaxation, perturbation theory with a field and Allen–Feldman sums in our DFT code (97 atoms): 376 s on 16 vCPUs (AMD EPYC)."]}